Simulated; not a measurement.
{"material": "amorphous SiO₂/largely crystalline HfO₂ with an oxide layer of 50% Dy and 50% Ga", "family": "dipole layers between amorphous silica and largely crystalline hafnia", "design": {"dopant": "Ga", "codopant": "Dy", "share": 50}, "added_cations_1e14_per_cm2": {"Dy": 3.63, "Ga": 3.63}, "method": "Learned potentials made this structure. NEP89 quenched the two films, and PET-MAD relaxed them, and then, with every mass set to 25 u, melted the middle of the stack at 5000 K, held it at 3200 K for 4.5 ps, cooled it to 1400 K in 9 ps and then to 100 K, and relaxed it. r²SCAN in our DFT code at 500 eV (PAW, Γ point, dipole correction) then relaxed it for up to 12 steps, towards 0.12 eV/Å. Atoms tagged 0 stayed where the potentials put them, and those tagged 2 moved as one body. The undoped stacks' and crystalline oxides' values were calculated beforehand in our DFT code, with the same PAW files. A threshold shift is the vacuum step of a blank, which is the same stack with a layer of HfO₂, less this stack's. The learned potential is poor for open 4f shells, so it melted Y in place of Dy, and only the DFT relaxation tells the two apart. There Dy is trivalent, with its 4f electrons held in the core, so their levels are left out of the gap.", "check_against_measurements": "This method missed its check: for six elements, differences between mean shifts were 0.32 V off, where 0.25 was allowed and predicting no change gives 0.44. That supports a large change's direction, and not its size. The other quantities are unchecked. Measured with Dy alone, in other stacks: about −0.25 V from a 1 nm cap, of which an unknown share reached the interface (Van Elshocht et al., Journal of Vacuum Science and Technology B 27, 209, 2009). No measured shift was compared for Ga.", "limits": "There is no silicon channel, gate metal or fixed charge, and the layer was put at the interface by hand. The potentials have no explicit long-range electrostatics. PET-MAD's energies favour large dipoles more than r²SCAN's do, so it probably exaggerates differences between layers. The slab's free faces can set its gap. The melt's height is fixed by an assumed volume for each oxide, which the added thickness mostly repeats.", "note": "This is one small glass. Its step scatters from glass to glass by 0.6 to 1.2 V, depending on the layer, so only the mean of many is a prediction. A state's shares are as our DFT code divides it among the atoms, and another division would give other shares.", "caution": "Some of these results are doubtful; see the notes after them.", "zero_of_the_shifts": "The blank only adds HfO₂ to HfO₂, which should shift nothing, yet its vacuum step lies 0.26 ± 0.05 V from that of the stack with no layer, for an unknown cause. So the zero of these shifts is unsure by about that much, and those from the blank were mostly more negative than the measured ones. This layer's mean shift is negative from the blank and positive from the stack with no layer, so the calculation doesn't show which way it moves a threshold.", "threshold_shift_of_all_cells_V": {"mean": -0.204, "standard_error": 0.069, "cells": 127, "mean_from_the_stack_with_no_layer": 0.061}, "r2SCAN": {"vacuum_step_hafnia_less_silica_eV": -1.806, "slab_gap_eV": 3.762, "highest_filled_state_shares": {"O": 0.95, "Si": 0.03, "Hf": 0.0, "Dy": 0.0, "Ga": 0.02}, "lowest_empty_state_shares": {"O": 0.47, "Si": 0.01, "Hf": 0.33, "Dy": 0.01, "Ga": 0.18}, "threshold_shift_V": 0.188, "largest_force_left_eV_per_angstrom": 0.111, "dopants": {"Dy": {"effective_coordination_number": 5.26, "oxygen_bond_angstrom": 2.264, "share_of_its_oxygens_on_Si": 0.53, "share_of_its_oxygens_on_Hf": 0.47}, "Ga": {"effective_coordination_number": 4.15, "oxygen_bond_angstrom": 1.884, "share_of_its_oxygens_on_Si": 0.29, "share_of_its_oxygens_on_Hf": 0.64}}, "Si_O_Si_bridges": 43, "oxygens_on_one_Si": 11, "O_O_bonds": 0}, "structure_from_the_learned_potentials": {"cell_angstrom": [10.5, 10.5, 29.0], "elements": "O O O O O O Si Si O Si Si O Si Si O O O Si O O O O O Si O Si O O O O O O Si O O Si Si Si O Si O O O O Si O O O Si O O Si Si Si O Si O O O Si O Si O O O Si O O O Si O O O Hf O Hf O O Hf O O O O O Hf Hf O O O O O O Hf O Hf O O O O Hf O O O O O O Hf Hf Hf Hf O O Hf O O O Hf Hf O O O Hf O O O Hf Hf Hf O Hf O O O Hf Hf O O Hf O O O O O Hf O O Dy O O Ga O O Ga O Dy Dy O Dy O Ga Ga O O O", "tags": "01001011010111000000111110000110010111011001010100001110001000111111111121122112221212221211211211112221111212112222212221212222212112111211211111111111111111111111", "positions_angstrom": [[6.141, 8.973, 7.486], [9.977, 4.196, 12.144], [9.391, 1.949, 9.246], [10.166, 5.298, 6.44], [0.905, 7.794, 10.097], [6.963, 2.756, 8.598], [8.328, 3.215, 9.38], [0.808, 10.186, 13.404], [1.742, 6.793, 5.668], [4.446, 8.692, 10.672], [8.683, 5.002, 7.046], [8.815, 0.366, 11.285], [8.315, 3.744, 12.486], [8.698, 1.538, 16.74], [5.403, 3.307, 6.641], [3.148, 7.397, 7.845], [1.824, 9.548, 8.169], [3.17, 6.574, 6.44], [3.683, 3.306, 8.618], [4.172, 9.455, 9.235], [5.917, 9.122, 11.34], [8.751, 2.282, 13.156], [9.493, 7.425, 11.966], [3.149, 3.524, 10.149], [4.421, 7.161, 10.18], [0.199, 6.823, 6.19], [8.494, 9.266, 6.762], [4.538, 7.1, 5.712], [6.724, 8.22, 5.191], [3.23, 2.19, 11.101], [1.969, 3.664, 12.888], [7.877, 6.436, 6.825], [0.592, 8.653, 8.756], [1.608, 4.081, 10.369], [10.077, 9.801, 9.239], [9.029, 0.423, 9.695], [0.57, 7.529, 11.637], [6.37, 9.173, 12.88], [7.638, 0.006, 9.0], [8.731, 7.061, 13.353], [5.194, 9.12, 14.032], [3.407, 5.007, 6.692], [8.854, 4.558, 8.62], [1.315, 6.136, 12.074], [5.357, 8.448, 6.129], [8.202, 5.516, 13.217], [4.016, 9.436, 6.471], [5.469, 7.829, 17.854], [8.147, 7.855, 5.98], [7.968, 3.675, 6.361], [6.979, 1.038, 6.653], [7.304, 10.127, 7.474], [2.61, 2.09, 12.605], [5.153, 5.75, 10.124], [7.112, 0.106, 13.256], [4.506, 4.257, 7.607], [0.11, 7.644, 7.592], [5.345, 5.358, 8.521], [7.31, 7.916, 13.344], [3.329, 9.028, 7.92], [9.567, 7.525, 5.212], [6.842, 2.643, 6.989], [7.962, 3.488, 10.899], [9.727, 10.384, 13.633], [3.439, 8.828, 11.893], [8.598, 0.736, 12.835], [4.141, 4.634, 10.799], [1.718, 9.978, 14.71], [6.393, 5.864, 11.123], [0.983, 4.534, 11.823], [1.043, 8.73, 12.651], [1.407, 0.992, 12.607], [10.433, 3.562, 23.807], [3.518, 9.196, 17.757], [0.06, 5.248, 20.064], [10.431, 10.253, 22.282], [5.181, 9.134, 21.995], [8.668, 2.821, 17.874], [5.202, 6.631, 19.597], [5.18, 6.412, 21.796], [5.182, 3.883, 21.986], [6.929, 3.563, 23.805], [3.252, 3.482, 16.27], [8.681, 9.138, 21.989], [5.118, 1.307, 19.695], [6.931, 5.001, 22.276], [10.434, 6.369, 23.747], [10.429, 1.119, 23.759], [8.586, 5.226, 18.431], [1.68, 9.133, 21.99], [1.903, 5.257, 18.099], [3.469, 5.297, 20.125], [1.68, 7.66, 23.379], [3.354, 0.077, 20.147], [3.526, 3.84, 18.257], [8.682, 3.888, 21.993], [7.216, 6.378, 16.171], [3.481, 7.834, 19.505], [6.686, 9.367, 16.228], [5.776, 7.644, 15.76], [5.189, 1.162, 21.798], [8.681, 6.415, 21.793], [3.428, 8.809, 23.809], [7.072, 10.48, 20.116], [1.537, 7.826, 17.724], [10.361, 2.561, 19.863], [6.867, 3.994, 18.574], [1.681, 2.414, 23.384], [8.803, 6.732, 19.724], [5.18, 7.662, 23.382], [5.172, 5.176, 18.15], [6.703, 3.689, 13.087], [10.433, 4.999, 22.276], [3.432, 6.366, 23.751], [1.686, 6.41, 21.793], [10.429, 8.81, 23.806], [3.431, 10.247, 22.281], [7.007, 9.27, 18.33], [6.93, 6.369, 23.75], [6.931, 8.811, 23.808], [8.682, 1.167, 21.798], [1.662, 1.296, 19.662], [1.683, 3.881, 21.989], [8.493, 0.328, 17.918], [3.432, 3.56, 23.806], [3.432, 4.999, 22.276], [8.68, 7.665, 23.378], [5.183, 2.415, 23.38], [3.434, 1.118, 23.75], [8.692, 1.394, 19.732], [1.677, 1.16, 21.801], [7.064, 7.769, 19.764], [3.745, 0.31, 16.481], [6.931, 10.253, 22.283], [10.45, 4.084, 18.406], [10.362, 10.469, 20.019], [5.294, 2.658, 18.107], [8.682, 2.415, 23.384], [3.392, 2.516, 19.788], [6.995, 2.542, 19.95], [6.936, 1.12, 23.758], [3.768, 8.119, 16.067], [7.361, 1.65, 15.888], [1.852, 6.643, 19.673], [6.79, 5.242, 20.175], [5.241, 10.27, 18.411], [5.592, 0.636, 15.297], [5.044, 6.157, 14.106], [9.027, 8.09, 17.898], [0.178, 9.086, 18.571], [10.168, 1.512, 16.141], [10.332, 5.524, 16.691], [6.291, 5.452, 12.904], [3.6, 2.014, 13.875], [3.545, 4.444, 14.445], [3.02, 8.189, 13.932], [9.531, 7.356, 14.709], [1.886, 1.367, 16.151], [1.594, 10.359, 18.067], [8.966, 6.749, 16.382], [1.481, 6.35, 16.538], [0.092, 7.767, 19.923], [1.552, 2.671, 18.044], [2.287, 6.175, 14.941]]}, "structure_after_r2SCAN": {"cell_angstrom": [10.5, 10.5, 29.0], "elements": "O O O O O O Si Si O Si Si O Si Si O O O Si O O O O O Si O Si O O O O O O Si O O Si Si Si O Si O O O O Si O O O Si O O Si Si Si O Si O O O Si O Si O O O Si O O O Si O O O Hf O Hf O O Hf O O O O O Hf Hf O O O O O O Hf O Hf O O O O Hf O O O O O O Hf Hf Hf Hf O O Hf O O O Hf Hf O O O Hf O O O Hf Hf Hf O Hf O O O Hf Hf O O Hf O O O O O Hf O O Dy O O Ga O O Ga O Dy Dy O Dy O Ga Ga O O O", "tags": "01001011010111000000111110000110010111011001010100001110001000111111111121122112221212221211211211112221111212112222212221212222212112111211211111111111111111111111", "positions_angstrom": [[6.141, 8.973, 7.486], [10.036, 4.041, 12.014], [9.391, 1.949, 9.246], [10.166, 5.298, 6.44], [1.017, 7.767, 10.033], [6.963, 2.756, 8.598], [8.33, 3.208, 9.367], [0.915, 10.048, 13.307], [1.742, 6.793, 5.668], [4.508, 8.7, 10.654], [8.683, 5.002, 7.046], [8.884, 0.326, 11.271], [8.387, 3.645, 12.441], [9.294, 1.318, 16.415], [5.403, 3.307, 6.641], [3.148, 7.397, 7.845], [1.824, 9.548, 8.169], [3.17, 6.574, 6.44], [3.683, 3.306, 8.618], [4.172, 9.455, 9.235], [6.041, 9.015, 11.262], [8.835, 2.211, 13.138], [9.564, 7.347, 11.775], [3.186, 3.493, 10.131], [4.377, 7.135, 10.255], [0.199, 6.823, 6.19], [8.494, 9.266, 6.762], [4.538, 7.1, 5.712], [6.724, 8.22, 5.191], [3.264, 2.107, 10.987], [2.006, 3.549, 12.756], [7.877, 6.436, 6.825], [0.592, 8.653, 8.756], [1.65, 4.037, 10.269], [10.077, 9.801, 9.239], [9.036, 0.422, 9.685], [0.657, 7.435, 11.549], [6.53, 9.074, 12.79], [7.638, 0.006, 9.0], [8.892, 6.934, 13.186], [5.413, 8.992, 13.977], [3.407, 5.007, 6.692], [8.854, 4.558, 8.62], [1.347, 6.026, 11.972], [5.357, 8.448, 6.129], [8.346, 5.395, 13.053], [4.016, 9.436, 6.471], [5.994, 7.637, 17.625], [8.147, 7.855, 5.98], [7.968, 3.675, 6.361], [6.979, 1.038, 6.653], [7.304, 10.127, 7.474], [2.573, 1.964, 12.446], [5.15, 5.746, 10.108], [7.251, -0.003, 13.216], [4.506, 4.257, 7.607], [0.11, 7.644, 7.592], [5.345, 5.358, 8.521], [7.474, 7.793, 13.244], [3.329, 9.028, 7.92], [9.567, 7.525, 5.212], [6.842, 2.643, 6.989], [7.938, 3.438, 10.881], [9.841, 10.265, 13.6], [3.568, 8.972, 11.895], [8.72, 0.66, 12.828], [4.188, 4.59, 10.832], [1.917, 9.871, 14.552], [6.481, 5.864, 10.973], [1.021, 4.438, 11.728], [1.142, 8.59, 12.584], [1.396, 0.854, 12.43], [10.997, 3.226, 23.406], [3.958, 9.055, 17.586], [0.581, 4.925, 19.656], [10.996, 9.916, 21.88], [5.746, 8.798, 21.593], [9.218, 2.565, 17.578], [5.737, 6.359, 19.243], [5.745, 6.076, 21.394], [5.746, 3.546, 21.584], [7.494, 3.227, 23.403], [3.773, 3.403, 15.923], [9.246, 8.801, 21.587], [5.722, 1.055, 19.259], [7.496, 4.665, 21.874], [10.998, 6.032, 23.345], [10.994, 0.783, 23.357], [9.095, 4.994, 17.983], [2.245, 8.796, 21.588], [2.424, 5.02, 17.716], [3.995, 4.972, 19.732], [2.245, 7.324, 22.977], [3.99, -0.28, 19.636], [4.071, 3.611, 17.918], [9.247, 3.551, 21.591], [7.588, 6.065, 15.899], [3.983, 7.521, 19.196], [7.279, 8.997, 15.909], [6.151, 7.371, 15.505], [5.753, 0.825, 21.396], [9.246, 6.079, 21.391], [3.993, 8.472, 23.408], [7.613, 10.176, 19.713], [1.955, 7.57, 17.44], [10.935, 2.244, 19.477], [7.404, 3.74, 18.154], [2.246, 2.077, 22.982], [9.326, 6.428, 19.358], [5.745, 7.325, 22.98], [5.712, 4.944, 17.788], [6.753, 3.637, 13.06], [10.998, 4.663, 21.874], [3.996, 6.03, 23.349], [2.25, 6.073, 21.391], [10.994, 8.474, 23.404], [3.996, 9.91, 21.879], [7.603, 8.937, 17.982], [7.495, 6.033, 23.348], [7.496, 8.474, 23.406], [9.247, 0.831, 21.396], [2.212, 1.043, 19.27], [2.248, 3.544, 21.587], [9.164, 0.052, 17.54], [3.997, 3.224, 23.404], [3.997, 4.662, 21.874], [9.245, 7.329, 22.976], [5.747, 2.079, 22.978], [3.998, 0.782, 23.349], [9.252, 1.113, 19.357], [2.242, 0.824, 21.399], [7.607, 7.468, 19.461], [4.078, 0.122, 16.271], [7.496, 9.916, 21.881], [10.999, 3.79, 17.989], [10.868, 10.16, 19.698], [5.826, 2.419, 17.67], [9.246, 2.078, 22.983], [3.976, 2.199, 19.41], [7.522, 2.251, 19.531], [7.5, 0.784, 23.356], [4.177, 7.889, 15.955], [7.928, 1.419, 15.635], [2.353, 6.362, 19.305], [7.362, 4.93, 19.783], [5.93, 10.176, 17.798], [6.119, 0.311, 15.448], [5.288, 6.099, 13.939], [9.508, 7.795, 17.596], [0.652, 8.808, 18.265], [10.737, 1.5, 15.794], [10.827, 5.224, 16.302], [6.465, 5.404, 12.716], [3.539, 1.87, 13.717], [3.886, 4.292, 14.053], [3.263, 8.153, 13.876], [9.804, 7.149, 14.477], [2.436, 1.33, 15.696], [2.045, 10.085, 17.805], [9.356, 6.365, 16.109], [1.938, 6.131, 16.221], [0.596, 7.47, 19.627], [2.143, 2.454, 17.706], [2.649, 6.04, 14.592]]}, "notes_on_the_results": {"known_limit": "Where our DFT code holds a lanthanide's 4f shell in the core, it uses pslibrary's PAW files with an added f projector. That projector was set by agreement with VASP, so a repeat in VASP isn't wholly independent. "}, "run_times": ["melt and quench of 2 cells with the learned potential PET-MAD, 64 runs (164 atoms): 2,379 to 7,115 s each on 4 vCPUs (AMD EPYC, Intel Xeon).", "r²SCAN relaxation in our DFT code, 128 runs (164 atoms): 133 to 1,207 s each on 16 vCPUs (AMD EPYC, Intel Xeon).", "HSE06 single point in our DFT code, 4 runs (164 atoms): 446 to 975 s each on 16 vCPUs (AMD EPYC, Intel Xeon)."]}